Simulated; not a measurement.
{"formula": "Sn2BiSb", "space_group": "R-3m", "property": "band gap", "method": {"name": "HSE06, without phonons or spin–orbit coupling, but for the values that name the coupling", "program": "dft", "known_error": "In our tests HSE06 closed several narrow gaps, of up to 0.3 eV, and an optical one of 0.75 eV. A zero can also be false where the real crystal has a lower symmetry."}, "structure": {"cell": {"a": 4.363, "c": 21.571}, "sites": [["Sn", "6c", 0, 0, 0.247], ["Bi", "3a", 0, 0, 0], ["Sb", "3b", 0, 0, 0.5]], "relaxed_in": "r²SCAN+rVV10", "starting_structure": "a calculated one from the Alexandria database"}, "values": {"band_gap_eV": 0.0, "band_gap_with_spin_orbit_eV": 0.0}, "ground_state": {"method": "r²SCAN+rVV10", "program": "dft", "energy_above_hull_meV_per_atom": 40, "band_gap_eV": 0.0, "band_gap_with_spin_orbit_eV": 0.0, "magnetic_order": "none"}, "notes_on_the_results": {"notes": ["When HSE06 is made self-consistent with spin–orbit coupling, there is still no gap."]}, "run_times": {"this_property": ["HSE06 single point with band energies (4 atoms, 108 k-points, bands at 10 k-points): 15 s on 16 vCPUs (AMD EPYC).", "r²SCAN+SOC single point with band energies (4 atoms, 256 k-points, with a search for the band edges over many further k-points): 8 s on 16 vCPUs (AMD EPYC).", "HSE06+SOC single point with band energies (4 atoms, 108 k-points, bands at 3 k-points): 1.8 min on 16 vCPUs (AMD EPYC).", "r²SCAN single point, 2 runs (4 atoms): 4 s (108 k-points) and 19 s (2,048 k-points) on 4 vCPUs (AMD EPYC).", "r²SCAN single point with band energies (4 atoms, 392 k-points, bands at 180 k-points): 15 s on 4 vCPUs (AMD EPYC).", "Together these used 38 vCPU-minutes."]}}